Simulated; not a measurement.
{"material": "amorphous Zn₀.₈Si₀.₂O₀.₈₇N₀.₂₂ on GaN", "family": "amorphous insulators on GaN and silicon carbide", "design": {"channel": "GaN", "host": "Zn", "guest": "Si", "share": 0.2, "nitrogen": 0.2}, "what": "one cell of amorphous Zn₀.₈Si₀.₂O₀.₈₇N₀.₂₂", "formula": "Zn52N14O57Si13", "method": "Quenched from the melt with the learned potential PET-MAD, which also gave the vibrations, and relaxed with its cell in r²SCAN (our DFT code). The gap with vibrations is from one snapshot, so its difference from the gap at rest is noisy. A gap is at Γ. It passes over one filled level for every 20 anions, and up to as many empty ones that are spread over fewer than ten atoms. The optical permittivity is from r²SCAN in VASP.", "check_against_measurements": {"summary": "Barriers for holes were compared with 18 photoemission values from three groups, mostly of simple oxides on GaN. A change of insulator within one group's values was 0.63 eV off, against 1.03 eV for predicting no change, but among the metal oxides alone it was hardly better than predicting no change. Barriers for electrons failed the same check (1.6 eV off, no better than no change), and oxynitrides, the interface's own dipole and the other properties are unchecked.", "properties": {"barrier for holes": {"bar": "missed, with an error in a change of 0.63 eV, where 0.5 was allowed and predicting no change gives 1.03", "least_change_taken_as_resolved": "0.65 eV"}}, "failed": {"barrier for electrons": "an error in a change of 1.63 eV, against a bar of 0.50 and 1.60 for predicting no change"}}, "known_limit": "Against 12 measured cases on GaN and SiC, ten of this method's conduction edges were within about 0.8 eV, as often high as low. MgO's was about 3 eV too low, and that of an oxide of Al and Ti 1.5 eV too high. So a change in the barrier for electrons between insulators was no better than predicting none.", "caveats": ["By our own rule, a cell is partly crystallised if its cations' strongest Bragg peak is over half a perfect crystal's. Glassy ones have 0.15 to 0.4 of it, and some lie between.", "The hybrid's gaps of these glasses can miss those of real films by about 2 eV either way. Silica's is 9.9 eV against a measured 8.9 (Afanas'ev and Stesmans, 2000), and MgO's barriers on GaN are 2.3 eV for holes and 0.1 for electrons, against a measured 1.2 and 2.8 (Supardan and colleagues, 2019)."], "quench_ps": 15.3, "partly_crystallised": false, "density_g_cm3": 4.293, "optical_permittivity_zz": 3.578, "gap_ev": {"r2scan": 1.86, "hse06": 2.925, "dielectric_dependent_pbe0": 3.907, "dielectric_dependent_pbe0_with_vibrations": 3.747}, "cations": {"Si": {"anions_around": 4.0, "median_bond_angstrom": 1.64}, "Zn": {"anions_around": 3.558, "median_bond_angstrom": 1.958}}, "largest_force_left_ev_angstrom": 0.02, "structure_from_learned_potential": {"lattice_angstrom": [[12.386, 0.0, 0.0], [0.0, 12.386, 0.0], [0.0, 0.0, 12.386]], "sites_fractional": [["Si", 0.3116, 0.8786, 0.4671], ["O", 0.6213, 0.4587, 0.3071], ["O", 0.9229, 0.7419, 0.2945], ["Zn", 0.5853, 0.3027, 0.5882], ["N", 0.9449, 0.1419, 0.0331], ["O", 0.4305, 0.8064, 0.1544], ["O", 0.3305, 0.1621, 0.3987], ["O", 0.3347, 0.3378, 0.5155], ["Si", 0.704, 0.1946, 0.142], ["Zn", 0.9807, 0.2774, 0.0975], ["O", 0.8728, 0.5133, 0.2458], ["O", 0.1184, 0.5508, 0.2387], ["O", 0.3988, 0.4783, 0.1548], ["O", 0.7709, 0.3967, 0.8203], ["Zn", 0.4514, 0.1315, 0.1482], ["O", 0.4221, 0.5877, 0.6046], ["O", 0.2273, 0.8338, 0.8252], ["Si", 0.4117, 0.2309, 0.4722], ["Zn", 0.4993, 0.548, 0.2601], ["O", 0.1815, 0.8645, 0.4547], ["N", 0.2851, 0.3103, 0.8488], ["O", 0.2974, 0.9765, 0.1732], ["Zn", 0.1834, 0.8998, 0.1058], ["Si", 0.2411, 0.3962, 0.4373], ["Zn", 0.0683, 0.6935, 0.2142], ["Si", 0.2693, 0.4551, 0.8504], ["Zn", 0.4583, 0.5091, 0.0202], ["Si", 0.9049, 0.7461, 0.8217], ["O", 0.6244, 0.8403, 0.0737], ["Zn", 0.2892, 0.6557, 0.6971], ["Zn", 0.5842, 0.3086, 0.2831], ["O", 0.5743, 0.4031, 0.9783], ["Zn", 0.0414, 0.5617, 0.9329], ["O", 0.5064, 0.6674, 0.0025], ["Zn", 0.8388, 0.2888, 0.7244], ["O", 0.9321, 0.3702, 0.6159], ["Zn", 0.0438, 0.2056, 0.3448], ["Zn", 0.9631, 0.8068, 0.0433], ["O", 0.604, 0.466, 0.519], ["Si", 0.1142, 0.8853, 0.8599], ["Zn", 0.9456, 0.531, 0.1194], ["O", 0.7277, 0.6122, 0.4132], ["Zn", 0.0429, 0.0511, 0.9653], ["Si", 0.5831, 0.2737, 0.0064], ["Zn", 0.7359, 0.6776, 0.5975], ["Zn", 0.4985, 0.6416, 0.8478], ["Zn", 0.6116, 0.423, 0.823], ["N", 0.7741, 0.9864, 0.5558], ["O", 0.8327, 0.7605, 0.712], ["O", 0.8155, 0.5475, 0.6182], ["Zn", 0.5588, 0.0677, 0.8759], ["Zn", 0.2543, 0.1215, 0.2532], ["Zn", 0.4241, 0.0432, 0.6434], ["N", 0.7302, 0.8597, 0.3184], ["O", 0.9234, 0.6161, 0.8394], ["O", 0.8457, 0.7984, 0.9271], ["N", 0.3113, 0.2024, 0.1309], ["Zn", 0.106, 0.8357, 0.5947], ["O", 0.8744, 0.8883, 0.1502], ["O", 0.3223, 0.9852, 0.5447], ["Zn", 0.8822, 0.0391, 0.1246], ["Zn", 0.8875, 0.6122, 0.366], ["Zn", 0.861, 0.8916, 0.641], ["O", 0.1239, 0.3357, 0.4382], ["O", 0.2525, 0.4929, 0.724], ["O", 0.7511, 0.2567, 0.2471], ["N", 0.1393, 0.1681, 0.6296], ["Zn", 0.9088, 0.0272, 0.4805], ["N", 0.8816, 0.1444, 0.7661], ["Zn", 0.0435, 0.2707, 0.5658], ["Zn", 0.6791, 0.7144, 0.3063], ["Zn", 0.696, 0.8886, 0.4707], ["O", 0.1384, 0.0834, 0.3516], ["Zn", 0.3751, 0.4359, 0.6432], ["Zn", 0.2128, 0.1035, 0.5034], ["N", 0.4948, 0.1981, 0.9308], ["O", 0.3744, 0.8913, 0.3518], ["O", 0.1304, 0.8281, 0.2278], ["Si", 0.8657, 0.8589, 0.2807], ["O", 0.1717, 0.4919, 0.926], ["O", 0.7206, 0.2336, 0.6112], ["N", 0.0837, 0.8972, 0.994], ["N", 0.7985, 0.4066, 0.4416], ["O", 0.6336, 0.5851, 0.7788], ["N", 0.9817, 0.5341, 0.4665], ["O", 0.2846, 0.3969, 0.3161], ["N", 0.7232, 0.2398, 0.0091], ["Zn", 0.3171, 0.2335, 0.9814], ["O", 0.9397, 0.1814, 0.4627], ["Zn", 0.2697, 0.5511, 0.2505], ["Zn", 0.3668, 0.8777, 0.8033], ["Zn", 0.4438, 0.2847, 0.808], ["Zn", 0.8191, 0.1312, 0.912], ["O", 0.7009, 0.0159, 0.8929], ["Zn", 0.815, 0.3574, 0.9646], ["O", 0.3825, 0.6248, 0.3211], ["O", 0.3858, 0.5125, 0.8835], ["O", 0.4192, 0.738, 0.757], ["O", 0.4511, 0.1793, 0.5864], ["Si", 0.8854, 0.4667, 0.5374], ["Zn", 0.1008, 0.5919, 0.5412], ["N", 0.5683, 0.2353, 0.1433], ["Si", 0.3996, 0.9131, 0.2256], ["O", 0.9971, 0.3155, 0.2483], ["O", 0.6278, 0.7727, 0.556], ["O", 0.728, 0.0664, 0.1535], ["Si", 0.6847, 0.4847, 0.4202], ["O", 0.5877, 0.6663, 0.1961], ["O", 0.4612, 0.9911, 0.7781], ["O", 0.0039, 0.9488, 0.6021], ["Si", 0.5374, 0.7451, 0.1028], ["Zn", 0.211, 0.2378, 0.7386], ["O", 0.0083, 0.6577, 0.0596], ["O", 0.9365, 0.9516, 0.344], ["Zn", 0.8461, 0.369, 0.2875], ["O", 0.1026, 0.0128, 0.8226], ["O", 0.2312, 0.5177, 0.4847], ["Zn", 0.7206, 0.8826, 0.9596], ["O", 0.0191, 0.809, 0.8035], ["Zn", 0.4911, 0.7463, 0.6158], ["Zn", 0.7728, 0.0897, 0.6677], ["Zn", 0.5626, 0.53, 0.6494], ["Zn", 0.0201, 0.0839, 0.7058], ["Zn", 0.0434, 0.4536, 0.3344], ["Zn", 0.6493, 0.9409, 0.2069], ["O", 0.5228, 0.272, 0.4189], ["Zn", 0.7991, 0.5432, 0.7765], ["Zn", 0.3578, 0.6243, 0.4674], ["Zn", 0.3393, 0.3411, 0.1834], ["O", 0.946, 0.4119, 0.0185], ["N", 0.5119, 0.3775, 0.7068], ["O", 0.1554, 0.6976, 0.6308], ["O", 0.3639, 0.7767, 0.5282], ["Zn", 0.0969, 0.9284, 0.3371], ["O", 0.5009, 0.9982, 0.2147], ["Zn", 0.8072, 0.2555, 0.4873]]}, "structure_after_r2scan": {"lattice_angstrom": [[12.229, 0.153, -0.042], [0.153, 12.526, -0.223], [-0.042, -0.223, 12.31]], "sites_fractional": [["Si", 0.3143, 0.8811, 0.4657], ["O", 0.6162, 0.4575, 0.305], ["O", 0.9255, 0.7422, 0.3044], ["Zn", 0.5902, 0.3106, 0.5852], ["N", 0.9459, 0.1308, 0.0422], ["O", 0.4286, 0.8093, 0.1517], ["O", 0.334, 0.1605, 0.3976], ["O", 0.3375, 0.3382, 0.5158], ["Si", 0.7059, 0.1919, 0.1445], ["Zn", 0.9836, 0.2693, 0.0965], ["O", 0.8637, 0.5154, 0.2357], ["O", 0.1079, 0.5444, 0.2369], ["O", 0.3936, 0.4752, 0.1542], ["O", 0.7736, 0.3998, 0.8268], ["Zn", 0.4532, 0.1314, 0.1504], ["O", 0.4186, 0.5923, 0.6064], ["O", 0.2293, 0.8239, 0.8163], ["Si", 0.4139, 0.2278, 0.4761], ["Zn", 0.4944, 0.5513, 0.2607], ["O", 0.1831, 0.8693, 0.4501], ["N", 0.2889, 0.3174, 0.8453], ["O", 0.2925, 0.9763, 0.175], ["Zn", 0.1851, 0.8912, 0.1035], ["Si", 0.2417, 0.3927, 0.4372], ["Zn", 0.066, 0.6924, 0.2165], ["Si", 0.2696, 0.4601, 0.8501], ["Zn", 0.4571, 0.5101, 0.023], ["Si", 0.9045, 0.7464, 0.8135], ["O", 0.6264, 0.834, 0.0755], ["Zn", 0.2875, 0.664, 0.7035], ["Zn", 0.5821, 0.3074, 0.2889], ["O", 0.5777, 0.404, 0.9836], ["Zn", 0.041, 0.5684, 0.9303], ["O", 0.5068, 0.6623, 0.0065], ["Zn", 0.8427, 0.2923, 0.7257], ["O", 0.932, 0.3721, 0.6159], ["Zn", 0.0392, 0.204, 0.3427], ["Zn", 0.9636, 0.8005, 0.0403], ["O", 0.5993, 0.4707, 0.5163], ["Si", 0.1147, 0.8782, 0.8547], ["Zn", 0.968, 0.5184, 0.1259], ["O", 0.7243, 0.6117, 0.4142], ["Zn", 0.0456, 0.0424, 0.9677], ["Si", 0.5848, 0.2761, 0.0087], ["Zn", 0.7371, 0.6785, 0.5921], ["Zn", 0.4959, 0.6432, 0.8515], ["Zn", 0.6122, 0.4253, 0.8271], ["N", 0.7723, 0.9905, 0.5567], ["O", 0.8317, 0.7627, 0.7035], ["O", 0.8105, 0.5465, 0.6197], ["Zn", 0.5604, 0.07, 0.8784], ["Zn", 0.2523, 0.1252, 0.2479], ["Zn", 0.4204, 0.0477, 0.6491], ["N", 0.7286, 0.8598, 0.32], ["O", 0.9261, 0.6185, 0.8308], ["O", 0.8461, 0.7991, 0.9215], ["N", 0.3106, 0.1993, 0.1247], ["Zn", 0.1075, 0.8385, 0.5881], ["O", 0.8729, 0.8804, 0.1512], ["O", 0.3232, 0.9877, 0.5451], ["Zn", 0.8864, 0.0309, 0.1339], ["Zn", 0.8861, 0.609, 0.3613], ["Zn", 0.8596, 0.8947, 0.6406], ["O", 0.1252, 0.3322, 0.4408], ["O", 0.2495, 0.5015, 0.7259], ["O", 0.754, 0.2524, 0.253], ["N", 0.1404, 0.166, 0.6306], ["Zn", 0.9075, 0.0286, 0.4807], ["N", 0.8846, 0.149, 0.7707], ["Zn", 0.0432, 0.2686, 0.5666], ["Zn", 0.6767, 0.7171, 0.3131], ["Zn", 0.6922, 0.8921, 0.4734], ["O", 0.1388, 0.084, 0.3464], ["Zn", 0.3745, 0.4433, 0.6431], ["Zn", 0.2138, 0.1044, 0.4993], ["N", 0.4963, 0.2057, 0.9257], ["O", 0.3802, 0.8944, 0.3523], ["O", 0.1326, 0.8228, 0.2245], ["Si", 0.8651, 0.8567, 0.2828], ["O", 0.1726, 0.4967, 0.9302], ["O", 0.726, 0.2387, 0.6099], ["N", 0.0846, 0.8871, 0.9897], ["N", 0.7967, 0.4069, 0.4381], ["O", 0.6338, 0.5849, 0.7845], ["N", 0.9777, 0.5318, 0.4665], ["O", 0.2816, 0.3917, 0.3138], ["N", 0.7259, 0.2385, 0.0132], ["Zn", 0.3274, 0.2355, 0.9752], ["O", 0.9394, 0.1793, 0.4619], ["Zn", 0.2631, 0.5437, 0.2494], ["Zn", 0.3662, 0.881, 0.8031], ["Zn", 0.4478, 0.2883, 0.799], ["Zn", 0.8214, 0.1285, 0.9154], ["O", 0.7022, 0.0137, 0.8974], ["Zn", 0.8167, 0.3554, 0.9699], ["O", 0.3714, 0.624, 0.3221], ["O", 0.3867, 0.5164, 0.8842], ["O", 0.4259, 0.7427, 0.7595], ["O", 0.4484, 0.1799, 0.5926], ["Si", 0.8831, 0.4658, 0.5374], ["Zn", 0.0962, 0.5918, 0.5423], ["N", 0.5679, 0.2359, 0.1444], ["Si", 0.399, 0.9164, 0.2256], ["O", 0.9965, 0.3149, 0.2494], ["O", 0.6275, 0.7758, 0.5537], ["O", 0.7278, 0.0643, 0.1548], ["Si", 0.6815, 0.4867, 0.4186], ["O", 0.5832, 0.6681, 0.2022], ["O", 0.4529, 0.9972, 0.7852], ["O", 0.0025, 0.9501, 0.6014], ["Si", 0.5381, 0.7437, 0.1055], ["Zn", 0.2126, 0.2419, 0.7372], ["O", 0.0057, 0.6532, 0.0626], ["O", 0.9356, 0.9538, 0.3404], ["Zn", 0.8408, 0.3752, 0.2781], ["O", 0.1055, 0.005, 0.8228], ["O", 0.2289, 0.5147, 0.4838], ["Zn", 0.7189, 0.8824, 0.9627], ["O", 0.0186, 0.8069, 0.7938], ["Zn", 0.4924, 0.7466, 0.6158], ["Zn", 0.7761, 0.097, 0.668], ["Zn", 0.5631, 0.5331, 0.652], ["Zn", 0.0246, 0.0838, 0.7079], ["Zn", 0.0438, 0.4465, 0.3391], ["Zn", 0.6505, 0.9411, 0.2077], ["O", 0.5281, 0.2655, 0.4257], ["Zn", 0.7973, 0.5427, 0.7794], ["Zn", 0.3482, 0.6267, 0.4703], ["Zn", 0.3387, 0.3385, 0.1771], ["O", 0.9534, 0.4008, 0.0213], ["N", 0.5143, 0.3845, 0.7052], ["O", 0.1598, 0.7021, 0.6195], ["O", 0.3664, 0.7802, 0.5257], ["Zn", 0.0987, 0.9309, 0.3312], ["O", 0.4997, 0.9994, 0.2143], ["Zn", 0.8047, 0.2572, 0.4795]]}, "run_times": ["r²SCAN and HSE06 on the channel's crystal in our DFT code (4 atoms): 11 s on 16 vCPUs (Intel Xeon).", "melt, quench and vibrations of the glass with PET-MAD, 6 runs (136 atoms): 2,108 to 3,114 s each on 4 vCPUs (AMD EPYC, Intel Xeon).", "r²SCAN relaxation of the glass in our DFT code, 6 runs (136 atoms): 397 to 1,046 s each on 16 vCPUs (AMD EPYC, Intel Xeon).", "levels of the glass in our DFT code, once with HSE06 and twice with dielectric-dependent PBE0, 6 runs (136 atoms): 532 to 1,501 s each on 16 vCPUs (AMD EPYC, Intel Xeon).", "melt and quench of the insulator on the channel with PET-MAD, 10 runs (323 atoms): 772 to 1,917 s each on 16 vCPUs (AMD EPYC, Intel Xeon).", "r²SCAN relaxation of the stack in our DFT code, 10 runs (413 atoms): 379 to 1,086 s each on 16 vCPUs (AMD EPYC, Intel Xeon)."]}